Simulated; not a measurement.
{"formula": "Hg2SbF5", "space_group": "P1", "property": "relaxed structure and formation energy", "method": {"name": "r²SCAN+rVV10", "program": "our DFT code", "known_error": "On layered crystals in our tests, it missed measured formation enthalpies by 0.08 eV per atom and volumes by 1.9% on average; but in 131 F-rich crystals, r²SCAN+rVV10, mostly without a U, made every volume smaller than the measured one, by 6% on average. Its competing phases and elements may have used any of our builds. Put on one zero, their energies agreed within 0.13 meV per atom in nine of ten, but about one magnetic run in fifty ended in another state."}, "notes": ["DFT took every step of the relaxation. No distortion of lower symmetry was looked for, except any that an order of spins or orbitals brings, so the crystal may be unstable against one.", "The values with spin–orbit coupling rest on a further run, with no atom moved. All the others leave it out. In our tests on six compounds, our DFT code and VASP differed by 0.01 eV per atom on average in the coupling's effect on the formation energy.", "The hull is built from a list of measured and predicted phases of these elements, in the same method. Most of those were relaxed by a learned potential and then loosely by DFT, which in a few left the potential's cell as it was.", "A label such as Hg1 counts that element's sites, in the structure's order.", "Our list of phases has no other structure of this formula, so none was compared.", "The gap of a halide in r²SCAN+rVV10 is typically 25 to 35% too narrow, by our tests."], "caution": "Some of these results are doubtful; see the notes after them.", "structure": {"cell": {"a": 4.952, "b": 4.986, "c": 5.628, "alpha": 91.25, "beta": 85.29, "gamma": 80.57}, "sites": [["Hg", "1a", 0, 0, 0], ["Hg", "1a", 0.2118, 0.3076, 0.7009], ["Sb", "1a", 0.5542, 0.5471, 0.4132], ["F", "1a", 0.3721, 0.9117, 0.3441], ["F", "1a", 0.473, 0.4236, 0.0993], ["F", "1a", 0.7364, 0.6966, 0.672], ["F", "1a", 0.8673, 0.6567, 0.2213], ["F", "1a", 0.8309, 0.2113, 0.4163]], "relaxed_in": "r²SCAN+rVV10", "before_relaxation": {"source": "a calculated one from the Alexandria database", "space_group": "P1", "cell": {"a": 5.15, "b": 5.394, "c": 5.805, "alpha": 87.37, "beta": 88.08, "gamma": 82}, "sites": [["Hg", "1a", 0, 0, 0], ["Hg", "1a", 0.2174, 0.2798, 0.6843], ["Sb", "1a", 0.5337, 0.5351, 0.4008], ["F", "1a", 0.3227, 0.873, 0.3836], ["F", "1a", 0.3842, 0.4639, 0.1051], ["F", "1a", 0.7474, 0.6396, 0.6477], ["F", "1a", 0.7843, 0.6897, 0.1954], ["F", "1a", 0.805, 0.2325, 0.3737]]}}, "values": {"formation_energy_eV_per_atom": -1.915, "energy_above_hull_meV_per_atom": 42, "cohesive_energy_eV_per_atom": 3.0, "band_gap_eV": 2.5, "gap_is_direct": false, "least_direct_gap_eV": 2.51, "density_g_per_cm3": 7.51, "volume_Å3_per_atom": 17.07, "magnetic_order": "none", "formation_energy_with_spin_orbit_eV_per_atom": -1.901, "band_gap_with_spin_orbit_eV": 2.52, "least_direct_gap_with_spin_orbit_eV": 2.54, "dimensions_of_bonding": 3, "is_polar": true, "nearest_neighbours_Å": {"Sb–F": 1.95, "Hg–F": 2.29, "Hg–Hg": 2.58}, "neighbours": {"Hg1": "3 F (1 at 2.29, 1 at 2.57 and 1 at 2.77 Å) and 1 Hg at 2.58 Å [HgF₃, with angles of 64, 74 and 75°; 1 more F at 2.88 Å]", "Hg2": "1 Hg at 2.58 Å, 4 F at 2.67 to 2.81 Å and 1 Sb at 2.69 Å [HgF₄, with angles of 60 to 163°; 1 more F at 3.30 Å]", "Sb": "5 F (2 at 1.95, 2 at 1.97 and 1 at 1.98 Å) and 1 Hg at 2.69 Å", "F1 and F5": "1 Sb at 1.95 to 1.98 Å and 2 Hg at 2.57 to 2.77 Å", "F2": "1 Sb at 1.95 Å and 1 Hg at 2.77 Å (Sb–F–Hg 164°)", "F3": "1 Sb at 1.97 Å", "F4": "1 Sb at 1.97 Å and 1 Hg at 2.29 Å (Sb–F–Hg 143°)"}, "lowest_mixture_of_other_formulas": [{"formula": "Hg3SbF6", "space_group": "P-31m", "share_of_atoms": 0.833, "formation_energy_eV_per_atom": -1.846, "structure_is_from": "Alexandria"}, {"formula": "SbF3", "space_group": "Ama2", "share_of_atoms": 0.167, "formation_energy_eV_per_atom": -2.51, "structure_is_from": "the Materials Project"}], "energy_above_that_mixture_meV_per_atom": 42}, "notes_on_the_results": {"notes": ["The crystal's relaxation moved far from the starting structure.", "Through its 3 F, Hg1 shares an edge with 1 Hg, and corners with 3 Sb. Through its 4 F, Hg2 shares edges with 1 Hg and 1 Sb, and corners with 2 Sb. Through its 5 F, Sb shares an edge with 1 Hg, and corners with 5 Hg.", "Started from a learned potential's guess instead, DFT relaxes the crystal into another form, which isn't clearly lower.", "The formation energy is relative to solid Hg, rhombohedral Sb and F₂ molecules.", "No moments survive from a start with parallel spins.", "The band gap is indirect, from the zone-boundary point k = (0.5, 0.5, 0.5) to a point near k = (0.45, 0.46, −0.43). At their nearest, the two edges' k-points lie 0.11 Å⁻¹ apart. The least direct gap lies at the zone-boundary point k = (0.5, 0.5, 0.5). Here k is in the reciprocal axes of the conventional cell."]}, "run_times": {"relaxation_and_ground_state": ["The learned potential PET-MAD, first guess at the structure, which DFT may not use (8 atoms): 14 s on 4 vCPUs (AMD EPYC).", "Our DFT code, r²SCAN+rVV10 single point, 3 runs (8 atoms): from 10 s (48 k-points) to 13 s (60 k-points, spin-polarised) on 4 vCPUs, summing to 35 s.", "Our DFT code, r²SCAN+rVV10 relaxation, 7 runs (8 atoms): from 5 s (72 k-points, 2 steps) to 22 s (60 k-points, 11 steps) on 16 vCPUs (Intel Xeon), summing to 85 s.", "Our DFT code, r²SCAN+rVV10 relaxation (8 atoms, 36 k-points, 7 steps): 19 s on 4 vCPUs (Intel Xeon).", "Our DFT code, r²SCAN+rVV10 single point with band energies (8 atoms, 72 k-points, bands at 259 k-points): 12 s on 16 vCPUs (Intel Xeon).", "Our DFT code, r²SCAN+rVV10 single point with band energies, 2 runs (8 atoms, 72 k-points): 12 s (bands at 46 k-points) and 19 s (bands at 30 k-points) on 4 vCPUs.", "Our DFT code, r²SCAN+rVV10+SOC single point with band energies (8 atoms, 48 k-points, bands at 13 k-points): 11 s on 16 vCPUs (Intel Xeon).", "Together these used 35 vCPU-minutes."]}}